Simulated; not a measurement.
{"formula": "K2SrGeO4", "space_group": "I-4", "property": "effective masses", "method": {"name": "r²SCAN without spin–orbit coupling or phonons, as the bare bands' conductivity masses, averaged over each edge's carriers at 300 K", "program": "The DFT code and BoltzTraP2 26.3.1", "known_error": "We have no test on bands as narrow as its holes', whose masses depend strongly on the functional, and whose real carriers often hop as small polarons, while in our tests the electrons' masses of 12 semiconductors were 8% off HSE06's."}, "notes": ["A carrier's mass is the harmonic mean over directions.", "The distance to the next band is the least at one k-point, among the states within 0.1 eV of the edge.", "Coordinates of k are in the reciprocal axes of the conventional cell.", "The remaining notes are on the crystal's structure and ground state.", "The gap in r²SCAN is typically 20 to 30% too narrow, by our tests."], "structure": {"cell": {"a": 6.048, "c": 8.096}, "sites": [["K", "2a", 0, 0, 0], ["K", "2c", 0, 0.5, 0.25], ["Sr", "2b", 0, 0, 0.5], ["Ge", "2d", 0, 0.5, 0.75], ["O", "8g", 0.1591, 0.3089, 0.6345]], "relaxed_in": "r²SCAN", "starting_structure": "a calculated one from the Alexandria database"}, "values": {"electron_mass_mₑ": 0.44, "electron_masses_by_direction_mₑ": {"in the ab plane": 0.45, "along c": 0.43}, "electron_density_of_states_mass_mₑ": 0.44, "effective_density_of_conduction_states_at_300_K_per_cm3": 7.3e+18, "conduction_bottom_at": "Γ", "distance_to_the_next_conduction_band_eV": 3.23, "hole_mass_mₑ": 9.9, "hole_masses_by_direction_mₑ": {"in the ab plane": 7.6, "along c": 26}, "hole_density_of_states_mass_mₑ": 19, "effective_density_of_valence_states_at_300_K_per_cm3": 2.1e+21, "valence_top_at": "near k = (0.02, 0.6, 0)", "distance_to_the_next_valence_band_eV": 0.0}, "ground_state": {"method": "r²SCAN", "program": "dft", "energy_above_hull_meV_per_atom": 58, "magnetic_order": "none"}, "run_times": {"this_property": ["r²SCAN single point with band energies, 3 runs (8 atoms, 4×4×4 k-mesh): from 12 s (bands at 1 k-point) to 19 s (bands at 24 k-points) on 4 vCPUs (Intel Xeon), summing to 47 s.", "r²SCAN single point with band energies, 4 runs (8 atoms, 4×4×4 k-mesh): from 7 s (bands at 320 k-points) to 17 s (bands at 220 k-points) on 16 vCPUs (Intel Xeon), summing to 51 s.", "BoltzTraP2, band interpolation and Boltzmann transport (8 atoms, 5 bands, 549 irreducible k-points): 33 s on 4 vCPUs (Intel Xeon).", "Together these used 19 vCPU-minutes."]}}